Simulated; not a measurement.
{"formula": "Y3Ge6N11", "space_group": "P4bm", "property": "spontaneous polarisation and its reversal", "method": {"name": "r²SCAN, by the Berry phase along a path from a relaxed non-polar structure, at 0 K", "program": "The DFT code, with our own scripts for that structure, the path, the branch and the barrier", "known_error": "No measurement tests this route's polarisation, but those of 22 ferroelectric phases were typically 28% from the measured ones in our tests."}, "notes": ["The polarisation by this route is the change from the reference, a non-polar structure halfway to the reversed crystal, on the one branch that the Berry phase follows over 12 points of a path from there to the crystal, which are interpolated and not relaxed. It is the charge that this route carries, and one that moves other atoms, or turns whole molecules, can give another size or the opposite sign.", "The reference was relaxed with its symmetry held, and is given with its own axes, origin and order of sites.", "The shifts of the crystal's sites run from the reference to the crystal, and are measured from the mean of the N atoms.", "The reference is the top of the path. Another route could be easier.", "The ideal field comes from the path's steepest slope of the energy against the polarisation, with the whole crystal turning over at once. Real crystals switch at far lower fields, by moving the walls between domains, if they don't break down first.", "Of four far references that were found, DFT was given only the two that a learned potential, PET-OMat, chose after relaxing each itself. No value here is the potential's.", "References were sought only in the crystal's primitive cell. An antipolar order that needs a larger cell wasn't tried, and could lie far lower, even below the crystal.", "The remaining notes are on the crystal's structure and ground state.", "The gap in r²SCAN is typically 20 to 30% too narrow, by our tests."], "caution": "Some of these results are doubtful; see the notes after them.", "structure": {"cell": {"a": 10.261, "c": 5.107}, "sites": [["Y", "2a", 0, 0, 0], ["Y", "4c", 0.1824, 0.6824, 0.0075], ["Ge", "4c", 0.379, 0.879, 0.0792], ["Ge", "8d", 0.0799, 0.2071, 0.5624], ["N", "2b", 0.5, 0, 0.1345], ["N", "4c", 0.3506, 0.8506, 0.726], ["N", "8d", 0.0795, 0.8165, 0.7082], ["N", "8d", 0.0857, 0.2123, 0.2026]], "relaxed_in": "r²SCAN", "starting_structure": "a calculated one from the Materials Project"}, "values": {"spontaneous_polarisation_μC_per_cm2": null, "switching_barrier_upper_bound_meV_per_atom": 345, "polar_well_depth_upper_bound_meV_per_atom": null, "ideal_switching_field_upper_bound_MV_per_cm": 49.7, "polarisation_by_this_route_μC_per_cm2": 154, "its_components_along_the_axes_μC_per_cm2": {"c": -154}, "quanta_between_branches_μC_per_cm2": {"c": 15.2}, "shifts_along_the_polarisation_Å": {"Y1": 1.04, "Y2": 1.0, "Ge1": 0.63, "Ge2": 0.72, "N1": 0.35, "N2": -0.12, "N3": -0.03, "N4": 0.0}, "reference_band_gap_eV": 0.5, "reference_energy_above_the_crystal_meV_per_atom": 345, "reference_structure": {"space_group": "P4/mbm", "cell": {"a": 10.574, "c": 4.387}, "sites": [["Y", "2a", 0, 0, 0], ["Y", "4g", 0.1769, 0.6769, 0], ["Ge", "4g", 0.3829, 0.8829, 0], ["Ge", "8j", 0.079, 0.2068, 0.5], ["N", "2d", 0, 0.5, 0], ["N", "4h", 0.3697, 0.8697, 0.5], ["N", "8i", 0.0837, 0.2113, 0], ["N", "8j", 0.0932, 0.7909, 0.5]]}}, "ground_state": {"method": "r²SCAN", "program": "dft", "energy_above_hull_meV_per_atom": 34, "magnetic_order": "none"}, "notes_on_the_results": {"notes": ["The polarisation is given as this route's and not as the crystal's, since a path with a barrier of over 300 meV per atom doesn't show that a field could reverse the crystal.", "The path has a gap at every point that was calculated.", "The reference lies so high that it says little of how firmly the crystal is polar, and no depth is given for the polar well.", "The search went on to far references, which take a large shear, or a shift of over 1.2 Å for some atom or 0.56 Å as a root mean square. Their paths' values are printed only for comparison, since a real crystal may well not switch by so long a route.", "A far one, in space group P2_1/c, lies 45.4 meV per atom above the crystal. Its unrelaxed path's barrier is 622 meV per atom, and it carries 28.1 μC/cm².", "A far one, in space group P2/c, lies 422 meV per atom above the crystal. It gives no polarisation, since it has no gap, or one under 0.15 eV, in r²SCAN (whose gaps are usually too narrow)."]}, "run_times": {"this_property": ["r²SCAN relaxation, 5 runs (40 atoms): from 14 s (63 k-points, 2 steps) to 51 s (45 k-points, 16 steps) on 16 vCPUs (AMD EPYC), summing to 2.6 min.", "r²SCAN single point, 3 runs (40 atoms): from 15 s (80 k-points) to 20 s (72 k-points) on 16 vCPUs (AMD EPYC), summing to 55 s.", "r²SCAN single point with band energies, 7 runs (40 atoms): from 12 s (63 k-points, bands at 3 k-points) to 39 s (45 k-points, bands at 88 k-points) on 16 vCPUs (AMD EPYC), summing to 2.5 min.", "r²SCAN single point with Berry-phase polarisation, 16 runs (40 atoms): from 35 s to 54 s (both of those: 54 k-points) on 4 vCPUs (AMD EPYC), summing to 11 min.", "r²SCAN single point with Berry-phase polarisation, 16 runs (40 atoms, 45 k-points): 15 to 21 s each on 16 vCPUs (AMD EPYC), summing to 4.9 min.", "The learned potential PET-OMat, screening of polarisation-switching paths (40 atoms, 4 paths): 43 s on 4 vCPUs (AMD EPYC).", "r²SCAN single point with Berry-phase polarisation, stopped by an error, 2 runs (40 atoms, 45 k-points): 4.8 to 6.7 min each on 16 vCPUs (AMD EPYC).", "Together these used 6.8 vCPU-hours."]}}